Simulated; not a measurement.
{"formula": "Li5IrO6", "space_group": "C2/m", "property": "orbital make-up of the electronic states", "method": {"name": "r²SCAN, with Löwdin's projections of the states", "program": "our DFT code", "known_error": "In our tests on 61 crystals, our DFT code and VASP agreed within 0.05 eV on a centre and 1 point on a share nine times in ten, but another choice of orbitals often changes a share by 10 to 60% of itself, and typically moves a centre by 0.1 eV, or by 0.3 for an early metal's d and 0.7 for a metal's p."}, "notes": ["Our DFT code projects the states on free atoms' orbitals, made orthogonal by Löwdin's method, and our own script averages over energy, so counts and shares are approximate.", "A shell's centre is the mean energy of the middle 80% of its filled states, over all its element's atoms, and its marks are the means around their 10% and 90% points. Its count includes its share of the bonds, so a formally empty shell has one too.", "What a shell has below the lowest energy that is counted, as in the 2s bands of N, O and F, is left out, so its count can be short.", "Energies are from the Fermi level, and states are counted down to −12 eV. A shell may have gaps between its marks, so its centre is a mean and needn't be a level. Weight in a distant band can pull a mark far out, and the centre too.", "Densities of states are of both spins, and are converged to about 5%, except beside narrow peaks and in dips. Those at the Fermi level are averaged over about 0.1 eV, so beside a steep edge they take in its tail.", "The rest of the states lies in shells that aren't named, such as most elements' outer s, or in no orbital, as between the atoms. Most metals' empty p shells aren't projected on, so their neighbours' counts and shares take in part of that weight.", "These states are calculated without spin–orbit coupling, which would split Ir 5d.", "The remaining notes are on the crystal's structure and ground state.", "Without a U, r²SCAN can turn an insulating oxide or halide with moments into a metal.", "The magnetic orders were compared without spin–orbit coupling, which is strong on Ir, and can change which is lowest.", "r²SCAN can give a metal moments that are too large, or that the real one lacks, and can choose the wrong order."], "structure": {"cell": {"a": 5.027, "b": 8.701, "c": 4.977, "beta": 109.99}, "sites": [["Li", "2a", 0, 0, 0], ["Li", "4g", 0, 0.3212, 0], ["Li", "4h", 0, 0.1678, 0.5], ["Ir", "2d", 0, 0.5, 0.5], ["O", "4i", 0.2709, 0, 0.732], ["O", "8j", 0.234, 0.345, 0.7373]], "relaxed_in": "r²SCAN", "starting_structure": "a calculated one from the Alexandria database"}, "values": {"filled_shells": {"Ir 5d": {"electrons_per_atom": 5.9, "centre_eV": -5.83, "lower_mark_eV": -6.9, "upper_mark_eV": -1.1}, "O 2p": {"electrons_per_atom": 5.0, "centre_eV": -2.81, "lower_mark_eV": -6.1, "upper_mark_eV": -1.0}}, "states_at_the_fermi_level_per_eV_per_atom": 0.32, "mean_states_per_eV_per_atom_in_ranges_from_the_fermi_level": {"−1.5 to 0 eV": 0.42, "−0.3 to 0 eV": 0.36, "0 to 0.3 eV": 0.24, "0 to 1.5 eV": 0.22}, "shares_at_the_fermi_level_percent": {"O 2p": 63, "Ir 5d": 33, "the rest": 3}, "states_at_the_fermi_level_per_eV_per_atom_of_its_element": {"Ir 5d": 1.28, "O 2p": 0.41}}, "ground_state": {"method": "r²SCAN", "program": "our DFT code", "energy_above_hull_meV_per_atom": 0, "magnetic_order": "ferromagnetic"}, "notes_on_the_results": {"notes": ["Within 1.5 eV of the Fermi level the density of states, per eV and atom and averaged over about 0.1 eV, is highest (0.82) at −1.25 eV. It stays above half of that from −2.73 to −0.88 eV, which reaches beyond those 1.5 eV. Within 1.5 eV of the Fermi level it is lowest (0.000) at the upper end of that range."]}, "run_times": {"this_property": ["Our DFT code, r²SCAN single point with density of states (12 atoms, 648 k-points, 3,584-point k-mesh for the density of states, spin-polarised): 68 s on 16 vCPUs (Intel Xeon)."]}}